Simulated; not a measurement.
{"formula": "BaTi8O16", "space_group": "C2/c", "property": "electric field gradients and quadrupole couplings", "method": {"name": "r²SCAN+U (U = 1.4 eV on Ti)", "program": "dft", "known_error": "In our tests on 74 crystals, none a known magnet or with a U, 83 quadrupole couplings lay typically 10% from the measured ones, but small ones can be far off, and in four salts with nearly degenerate d orbitals Fe's Mössbauer splittings were mostly 1.6 to 3 times too large."}, "notes": ["The gradients are for atoms at rest. Vzz is the tensor's principal value of largest size. A coupling is the size of eQVzz/h, for the isotope's tabulated quadrupole moment Q (Stone, IAEA, INDC(NDS)-0833, 2021). A site's number counts its element's sites in the structure's order.", "The gradients are those of the magnetic state, whose order, uneven filling of the orbitals or slight distortion can give a site a gradient or an asymmetry that the structure's symmetry forbids. Where it makes a site's atoms differ, the largest is given. An NQR line leaves out the hyperfine field of that order, which would split it.", "The remaining notes are on the crystal's structure and ground state.", "r²SCAN+U can choose the wrong magnetic order, or give one to a crystal that really has none.", "A U can give moments to a compound with one d electron that really has none, as it does the metal SrVO₃, and VO₂, whose ions really pair."], "caution": "Some of these results are doubtful; see the notes after them.", "values": {"sites": {"Ba": {"Vzz_1e21_V_per_m2": 6.07, "asymmetry": 0.47, "isotope": "137Ba", "quadrupole_coupling_size_MHz": 34.7, "highest_NQR_line_MHz": 17.9}, "Ti1": {"Vzz_1e21_V_per_m2": 1.2, "asymmetry": 0.19, "Vzz_axis": "at 71° to its shortest bond (to O)", "isotope": "49Ti", "quadrupole_coupling_size_MHz": 7.16, "highest_NQR_line_MHz": 1.53}, "Ti2": {"Vzz_1e21_V_per_m2": 4.47, "asymmetry": 0.19, "Vzz_axis": "at 18° to its shortest bond (to O)", "isotope": "49Ti", "quadrupole_coupling_size_MHz": 26.7, "highest_NQR_line_MHz": 5.7}, "Ti3": {"Vzz_1e21_V_per_m2": 2.86, "asymmetry": 0.41, "Vzz_axis": "at 81° to its shortest bond (to O)", "isotope": "49Ti", "quadrupole_coupling_size_MHz": 17.1, "highest_NQR_line_MHz": 3.6}, "Ti4": {"Vzz_1e21_V_per_m2": 2.8, "asymmetry": 0.22, "Vzz_axis": "at 85° to its shortest bond (to O)", "isotope": "49Ti", "quadrupole_coupling_size_MHz": 16.7, "highest_NQR_line_MHz": 3.57}, "O1": {"Vzz_1e21_V_per_m2": -0.6, "asymmetry": 0.44, "isotope": "17O", "quadrupole_coupling_size_MHz": 0.374, "highest_NQR_line_MHz": 0.108}, "O2": {"Vzz_1e21_V_per_m2": -0.44, "asymmetry": 0.51, "isotope": "17O", "quadrupole_coupling_size_MHz": 0.27, "highest_NQR_line_MHz": 0.077}, "O3": {"Vzz_1e21_V_per_m2": 1.87, "asymmetry": 0.67, "isotope": "17O", "quadrupole_coupling_size_MHz": 1.16, "highest_NQR_line_MHz": 0.323}, "O4": {"Vzz_1e21_V_per_m2": -1.49, "asymmetry": 0.61, "isotope": "17O", "quadrupole_coupling_size_MHz": 0.922, "highest_NQR_line_MHz": 0.26}, "O5": {"Vzz_1e21_V_per_m2": -0.76, "asymmetry": 0.77, "isotope": "17O", "quadrupole_coupling_size_MHz": 0.468, "highest_NQR_line_MHz": 0.129}, "O6": {"Vzz_1e21_V_per_m2": -0.66, "asymmetry": 0.84, "isotope": "17O", "quadrupole_coupling_size_MHz": 0.407, "highest_NQR_line_MHz": 0.111}, "O7": {"Vzz_1e21_V_per_m2": -2.29, "asymmetry": 0.48, "isotope": "17O", "quadrupole_coupling_size_MHz": 1.42, "highest_NQR_line_MHz": 0.409}, "O8": {"Vzz_1e21_V_per_m2": -2.53, "asymmetry": 0.41, "isotope": "17O", "quadrupole_coupling_size_MHz": 1.56, "highest_NQR_line_MHz": 0.455}}}, "structure": {"cell": {"a": 20.043, "b": 5.958, "c": 14.206, "beta": 133.7}, "sites": [["Ba", "4e", 0, 0.1285, 0.25], ["Ti", "8f", 0.0867, 0.3678, 0.0758], ["Ti", "8f", 0.0937, 0.1208, 0.5907], ["Ti", "8f", 0.2311, 0.3754, 0.8902], ["Ti", "8f", 0.2442, 0.1246, 0.3981], ["O", "8f", 0.0234, 0.1273, 0.9493], ["O", "8f", 0.0251, 0.378, 0.4537], ["O", "8f", 0.1421, 0.1386, 0.2143], ["O", "8f", 0.1473, 0.3877, 0.7112], ["O", "8f", 0.1791, 0.3727, 0.4091], ["O", "8f", 0.1801, 0.1222, 0.9072], ["O", "8f", 0.1903, 0.1223, 0.5872], ["O", "8f", 0.1928, 0.371, 0.0934]], "relaxed_in": "r²SCAN+U (U = 1.4 eV on Ti)", "starting_structure": "a calculated one from the Materials Project"}, "ground_state": {"method": "r²SCAN+U", "program": "dft", "energy_above_hull_meV_per_atom": 3, "magnetic_order": "antiferromagnetic"}, "notes_on_the_results": {"notes": ["Where the asymmetry is near 1, Vzz's sign and axis say little.", "The remaining notes are on the crystal's structure and ground state.", "The crystal's relaxation began in space group C2 with 50 atoms in the primitive cell, and ended within 0.03 Å of the higher symmetry of space group C2/c.", "The electrons with a U may settle in several states, and this is the lowest that a search found in this cell."]}, "run_times": {"this_property": ["r²SCAN+U single point with electric field gradients (100 atoms, 40 k-points, spin-polarised): 12 min on 32 vCPUs (AMD EPYC)."]}}